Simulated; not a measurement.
{"formula": "Mg3HgSe4", "space_group": "Pmn2_1", "property": "infrared spectrum", "method": {"name": "r²SCAN+rVV10, from the harmonic vibrations at Γ and the Born charges, with the response to a field in r²SCAN", "program": "dft", "known_error": "In our tests of r²SCAN on 200 measured infrared and Raman lines of 41 crystals, half of the frequencies were within 1.6% and nine in ten within 7%, soft ones worst, but no intensity was compared with a measurement."}, "notes": ["By symmetry, the optical modes are 10A2, seen in Raman spectra alone; and 13A1 + 9B1 + 13B2, seen in both Raman and infrared spectra.", "Only a few kinds of bond are examined in naming a mode's motion, so it may also stretch others.", "The lines are at their harmonic, transverse frequencies. Stability away from Γ wasn't calculated. Intensities are areas, averaged over directions and for a mole of the formula as it's written. A relative one has the largest as 100, and is null where symmetry forbids the line. Brackets give the direction of the field that is absorbed. Only the main shares of the kinetic energy are given.", "The values leave out spin–orbit coupling.", "The remaining notes are on the crystal's structure and ground state.", "The gap in r²SCAN+rVV10 is typically 20 to 30% too narrow, by our tests."], "caution": "Some of these results are doubtful; see the notes after them.", "structure": {"cell": {"a": 8.466, "b": 7.33, "c": 6.896}, "sites": [["Mg", "2a", 0, 0.1674, 0], ["Mg", "4b", 0.2496, 0.3337, 0.4996], ["Hg", "2a", 0, 0.833, 0.5028], ["Se", "2a", 0, 0.1767, 0.372], ["Se", "2a", 0, 0.8342, 0.8905], ["Se", "4b", 0.2425, 0.3378, 0.8718]], "relaxed_in": "r²SCAN+rVV10", "starting_structure": "a calculated one from the Alexandria database"}, "values": {"infrared_active_lines": 35, "strongest_line_cm-1": 283, "its_intensity_km_per_mol": 498, "total_intensity_km_per_mol": 2102, "highest_polar_longitudinal_frequency_cm-1": 333, "lines": [{"frequency_cm-1": 29, "symmetry": "A2", "relative_intensity": null, "raman_active": true, "kinetic_energy": "Hg 72%, Se 25%"}, {"frequency_cm-1": 32, "symmetry": "A1 (∥ c)", "relative_intensity": 0, "raman_active": true, "kinetic_energy": "Hg 74%, Se 23%"}, {"frequency_cm-1": 39, "symmetry": "B2 (∥ b)", "relative_intensity": 0, "raman_active": true, "kinetic_energy": "Hg 80%, Se 18%"}, {"frequency_cm-1": 46, "symmetry": "B1 (∥ a)", "relative_intensity": 2, "raman_active": true, "kinetic_energy": "Hg 44%, Se 42%"}, {"frequency_cm-1": 52, "symmetry": "A2", "relative_intensity": null, "raman_active": true, "kinetic_energy": "Se 77%, Mg 23%"}, {"frequency_cm-1": 53, "symmetry": "A1 (∥ c)", "relative_intensity": 3, "raman_active": true, "kinetic_energy": "Hg 50%, Se 38%"}, {"frequency_cm-1": 56, "symmetry": "B2 (∥ b)", "relative_intensity": 3, "raman_active": true, "kinetic_energy": "Hg 49%, Se 39%"}, {"frequency_cm-1": 65, "symmetry": "A1 (∥ c)", "relative_intensity": 0, "raman_active": true, "kinetic_energy": "Se 71%, Mg 21%"}, {"frequency_cm-1": 76, "symmetry": "A2", "relative_intensity": null, "raman_active": true, "kinetic_energy": "Se 75%, Mg 24%"}, {"frequency_cm-1": 81, "symmetry": "B2 (∥ b)", "relative_intensity": 0, "raman_active": true, "kinetic_energy": "Se 76%, Mg 24%"}, {"frequency_cm-1": 81, "symmetry": "B1 (∥ a)", "relative_intensity": 0, "raman_active": true, "kinetic_energy": "Se 76%, Mg 24%"}, {"frequency_cm-1": 93, "symmetry": "A2", "relative_intensity": null, "raman_active": true, "kinetic_energy": "Se 72%, Mg 22%"}, {"frequency_cm-1": 98, "symmetry": "B1 (∥ a)", "relative_intensity": 0, "raman_active": true, "kinetic_energy": "Se 72%, Mg 24%"}, {"frequency_cm-1": 101, "symmetry": "A1 (∥ c)", "relative_intensity": 0, "raman_active": true, "kinetic_energy": "Se 76%, Mg 23%"}, {"frequency_cm-1": 130, "symmetry": "A2", "relative_intensity": null, "raman_active": true, "kinetic_energy": "Se 76%, Mg 16%"}, {"frequency_cm-1": 130, "symmetry": "B2 (∥ b)", "relative_intensity": 0, "raman_active": true, "kinetic_energy": "Se 86%"}, {"frequency_cm-1": 137, "symmetry": "B2 (∥ b)", "relative_intensity": 0, "raman_active": true, "kinetic_energy": "Se 83%"}, {"frequency_cm-1": 147, "symmetry": "B1 (∥ a)", "relative_intensity": 15, "raman_active": true, "kinetic_energy": "Se 77%, Hg 18%", "motion": "stretches Hg–Se"}, {"frequency_cm-1": 151, "symmetry": "A1 (∥ c)", "relative_intensity": 0, "raman_active": true, "kinetic_energy": "Se 80%, Hg 16%", "motion": "stretches Hg–Se"}, {"frequency_cm-1": 153, "symmetry": "A2", "relative_intensity": null, "raman_active": true, "kinetic_energy": "Se 87%", "motion": "stretches Hg–Se"}, {"frequency_cm-1": 155, "symmetry": "B2 (∥ b)", "relative_intensity": 0, "raman_active": true, "kinetic_energy": "Se 88%", "motion": "stretches Hg–Se"}, {"frequency_cm-1": 156, "symmetry": "A1 (∥ c)", "relative_intensity": 12, "raman_active": true, "kinetic_energy": "Se 86%", "motion": "stretches Hg–Se"}, {"frequency_cm-1": 161, "symmetry": "A1 (∥ c)", "relative_intensity": 2, "raman_active": true, "kinetic_energy": "Se 96%", "motion": "stretches Hg–Se"}, {"frequency_cm-1": 163, "symmetry": "B1 (∥ a)", "relative_intensity": 0, "raman_active": true, "kinetic_energy": "Se 100%"}, {"frequency_cm-1": 165, "symmetry": "B2 (∥ b)", "relative_intensity": 14, "raman_active": true, "kinetic_energy": "Se 88%", "motion": "stretches Hg–Se"}, {"frequency_cm-1": 169, "symmetry": "A1 (∥ c)", "relative_intensity": 2, "raman_active": true, "kinetic_energy": "Se 97%"}, {"frequency_cm-1": 172, "symmetry": "B2 (∥ b)", "relative_intensity": 0, "raman_active": true, "kinetic_energy": "Se 94%"}, {"frequency_cm-1": 271, "symmetry": "B1 (∥ a)", "relative_intensity": 6, "raman_active": true, "kinetic_energy": "Mg 89%", "motion": "stretches Mg–Se"}, {"frequency_cm-1": 273, "symmetry": "A2", "relative_intensity": null, "raman_active": true, "kinetic_energy": "Mg 74%, Se 26%", "motion": "stretches Mg–Se"}, {"frequency_cm-1": 274, "symmetry": "B1 (∥ a)", "relative_intensity": 3, "raman_active": true, "kinetic_energy": "Mg 75%, Se 25%", "motion": "stretches Mg–Se"}, {"frequency_cm-1": 274, "symmetry": "A1 (∥ c)", "relative_intensity": 14, "raman_active": true, "kinetic_energy": "Mg 83%, Se 17%", "motion": "stretches Mg–Se"}, {"frequency_cm-1": 275, "symmetry": "A2", "relative_intensity": null, "raman_active": true, "kinetic_energy": "Mg 76%, Se 24%", "motion": "stretches Mg–Se"}, {"frequency_cm-1": 275, "symmetry": "B2 (∥ b)", "relative_intensity": 0, "raman_active": true, "kinetic_energy": "Mg 76%, Se 24%", "motion": "stretches Mg–Se"}, {"frequency_cm-1": 276, "symmetry": "A1 (∥ c)", "relative_intensity": 94, "raman_active": true, "kinetic_energy": "Mg 77%, Se 23%", "motion": "stretches Mg–Se"}, {"frequency_cm-1": 278, "symmetry": "A1 (∥ c)", "relative_intensity": 19, "raman_active": true, "kinetic_energy": "Mg 85%, Se 15%", "motion": "stretches Mg–Se"}, {"frequency_cm-1": 280, "symmetry": "B1 (∥ a)", "relative_intensity": 10, "raman_active": true, "kinetic_energy": "Mg 80%, Se 20%", "motion": "stretches Mg–Se"}, {"frequency_cm-1": 281, "symmetry": "A2", "relative_intensity": null, "raman_active": true, "kinetic_energy": "Mg 77%, Se 23%", "motion": "stretches Mg–Se"}, {"frequency_cm-1": 283, "symmetry": "B1 (∥ a)", "relative_intensity": 100, "raman_active": true, "kinetic_energy": "Mg 77%, Se 23%", "motion": "stretches Mg–Se"}, {"frequency_cm-1": 284, "symmetry": "A1 (∥ c)", "relative_intensity": 0, "raman_active": true, "kinetic_energy": "Mg 88%", "motion": "stretches Mg–Se"}, {"frequency_cm-1": 284, "symmetry": "B2 (∥ b)", "relative_intensity": 78, "raman_active": true, "kinetic_energy": "Mg 78%, Se 22%", "motion": "stretches Mg–Se"}, {"frequency_cm-1": 284, "symmetry": "A2", "relative_intensity": null, "raman_active": true, "kinetic_energy": "Mg 84%, Se 16%", "motion": "stretches Mg–Se"}, {"frequency_cm-1": 288, "symmetry": "B2 (∥ b)", "relative_intensity": 29, "raman_active": true, "kinetic_energy": "Mg 89%", "motion": "stretches Mg–Se"}, {"frequency_cm-1": 292, "symmetry": "A1 (∥ c)", "relative_intensity": 1, "raman_active": true, "kinetic_energy": "Mg 87%", "motion": "stretches Mg–Se"}, {"frequency_cm-1": 292, "symmetry": "B2 (∥ b)", "relative_intensity": 11, "raman_active": true, "kinetic_energy": "Mg 89%", "motion": "stretches Mg–Se"}, {"frequency_cm-1": 308, "symmetry": "B2 (∥ b)", "relative_intensity": 1, "raman_active": true, "kinetic_energy": "Mg 92%", "motion": "stretches Mg–Se"}]}, "ground_state": {"method": "r²SCAN+rVV10", "program": "dft", "energy_above_hull_meV_per_atom": 30, "magnetic_order": "none"}, "notes_on_the_results": {"notes": ["The second strongest line, at 276 cm⁻¹, is 94% as strong as the strongest, so a small error could make them change places.", "The Born charges, as means over directions and each element's atoms, are 1.93 for Mg, 2.43 for Hg and −2.06 for Se."]}, "run_times": {"this_property": ["r²SCAN+rVV10 finite-difference Γ-point phonons with their ground state (16 atoms, 36 k-points): 2.5 min on 16 vCPUs (AMD EPYC).", "r²SCAN DFPT permittivity and Born charges with their ground state (16 atoms, 36 k-points, further k-points of its own for the field's response): 64 s on 16 vCPUs (AMD EPYC).", "Together these used 58 vCPU-minutes."]}}